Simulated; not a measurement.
{"formula": "La3NpO7", "space_group": "P-1", "property": "Bader charges", "method": {"name": "r²SCAN+U (U = 1 eV on Np), with Bader's analysis of the density", "program": "our DFT code", "known_error": "In our tests on over 100 crystals, our DFT code's and VASP's mean charges of an element differed by 0.01 e in the median, and by about 0.3 e at most, in perchlorates, where our DFT code's match a calculation with all the electrons."}, "notes": ["Sites are numbered by element in the order of the structure's list, and are given only where an element's atoms differ by 0.05 e or more.", "A Bader charge is not an oxidation state: in a salt it's usually smaller, and in an alloy it also counts how the atoms share the space.", "Our own script averages the atoms' charges, and gives any maximum of the density on a bond between two like atoms of a non-metal or metalloid to those atoms.", "The values leave out spin–orbit coupling.", "The remaining notes are on the crystal's structure and ground state.", "The ground state's moments on neptunium are the spins alone, without the orbital moments that spin–orbit coupling brings. The real moments on neptunium, and their order, may be quite different, or they may vanish.", "With spin–orbit coupling a gap in r²SCAN+U is usually too narrow, so it needn't be nearer the real one than the gap without.", "r²SCAN+U can choose the wrong magnetic order, or give one to a crystal that really has none."], "caution": "The crystal's structure or ground state is in some doubt; see the notes after the results.", "values": {"mean_charges_e": {"La": 2.15, "Np": 2.66, "O": -1.3}, "charges_of_unlike_sites_e": {"O1": -1.22, "O2": -1.3, "O3": -1.29, "O4": -1.22, "O5": -1.34, "O6": -1.36, "O7": -1.39}, "mean_basin_volumes_Å3": {"La": 18.9, "Np": 15.8, "O": 15.2}}, "structure": {"cell": {"a": 6.822, "b": 6.842, "c": 8.103, "alpha": 89.66, "beta": 73, "gamma": 81.48}, "sites": [["La", "2i", 0.0018, 0.538, 0.2511], ["La", "2i", 0.4668, 0.2691, 0.3776], ["La", "2i", 0.4941, 0.2529, 0.8854], ["Np", "1a", 0, 0, 0], ["Np", "1b", 0, 0, 0.5], ["O", "2i", 0.0629, 0.279, 0.0175], ["O", "2i", 0.0813, 0.2945, 0.4528], ["O", "2i", 0.095, 0.878, 0.2243], ["O", "2i", 0.3087, 0.9293, 0.4688], ["O", "2i", 0.3464, 0.9363, 0.8832], ["O", "2i", 0.3625, 0.448, 0.1511], ["O", "2i", 0.3621, 0.436, 0.6677]], "relaxed_in": "r²SCAN+U (U = 1 eV on Np)", "starting_structure": "a guess, made by putting other elements into another crystal's structure, and relaxing or resizing it with learned potentials"}, "ground_state": {"method": "r²SCAN+U", "program": "our DFT code", "energy_above_hull_meV_per_atom": 0, "magnetic_order": "ferromagnetic", "kind_of_order_is_decided_in_this_method": false}, "notes_on_the_results": {"notes": ["The remaining notes are on the crystal's structure and ground state.", "The magnetic order is undecided, since the lowest states are too close to rank with confidence.", "The gap depends on the order: in r²SCAN+U and on the same k-points, another state, with opposed spins and no net moment, has a gap that is 0.09 eV wider."]}, "run_times": {"this_property": ["Our DFT code, r²SCAN+U single point with Bader charges (22 atoms, 144 k-points, spin-polarised): 65 s on 16 vCPUs (AMD EPYC)."]}}